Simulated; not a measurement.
{"formula": "Cr2CoGe", "space_group": "F-43m", "property": "magnetic ground state among collinear orders", "method": {"name": "r²SCAN", "program": "dft", "known_error": "On metals of V to Ni other than oxides and halides in our tests, it told rightly whether a magnet has a net moment or is an antiferromagnet in 82 of 96, made strong magnets' net moments 14% too large on average, and gave moments to 13 of 22 that have no magnetic order. Its competing phases and elements may have used any of our builds. Put on one zero, their energies agreed within 0.13 meV per atom in nine of ten, but about one magnetic run in fifty ended in another state."}, "notes": ["The moments are spins alone, and a site's is that within a sphere whose radius is about 0.4 of its atom's shortest bond.", "A label such as Cr1 counts that element's sites, in the structure's order.", "The polarisation is averaged over about 0.1 eV.", "Moments that are too large can reverse the polarisation's sign, as they do in iron.", "r²SCAN puts the magnetic metals Cr, Fe and Co too low in energy beside many of their compounds, so one that has been made can seem unstable, most of all where that element is among its competing phases.", "In our tests r²SCAN made most magnetic metals' net moments too large, a few by over half. A weak moment can be several times too large, and even a large one may not be real.", "r²SCAN's large moments on Cr made several metals' volumes over 5% too large in our tests."], "caution": "Some of these results are doubtful; see the notes after them.", "structure": {"cell": {"a": 5.863}, "sites": [["Cr", "4a", 0, 0, 0], ["Cr", "4c", 0.25, 0.25, 0.25], ["Co", "4b", 0.5, 0.5, 0.5], ["Ge", "4d", 0.75, 0.75, 0.75]], "relaxed_in": "r²SCAN", "starting_structure": "a calculated one from the Open Quantum Materials Database"}, "values": {"magnetic_order": "ferrimagnetic", "kind_of_order_is_decided_in_this_method": true, "net_moment_μB_per_formula_unit": 1.03, "magnetisation_T": 0.24, "site_moments_μB": {"Cr1": -2.64, "Cr2": 2.72, "Co": 1.12}, "spin_polarisation_at_fermi_level_percent": 88, "list_of_orders": [{"order": "the ground state's order (spins opposed in all of the Cr1–Cr2 pairs at 2.54 Å and all of the Co–Cr1 pairs at 2.93 Å)", "energy_meV_per_magnetic_atom": 0}, {"order": "spins opposed in 3/4 of the Cr1–Cr2 pairs at 2.54 Å and half of the Co–Cr1 pairs at 2.93 Å", "energy_meV_per_magnetic_atom": 187}, {"order": "spins opposed in half of the Cr1–Cr2 pairs at 2.54 Å and 2/3 of the Co–Cr1 pairs at 2.93 Å", "energy_meV_per_magnetic_atom": 269}]}, "ground_state": {"method": "r²SCAN", "program": "dft", "energy_above_hull_meV_per_atom": 92}, "notes_on_the_results": {"notes": ["By their coarse meshes of k-points, the list's energies can be several meV off.", "Spins are opposed in all of the Cr1–Cr2 pairs at 2.54 Å and in all of the Co–Cr1 pairs at 2.93 Å.", "This is the lowest state found from 11 collinear starts. The list's distances and energies, per Cr or Co atom, are from rougher runs with fewer k-points, on the structure relaxed from parallel spins. Some spins of a parallel start turned over by themselves, so there is no relaxed parallel state to compare with. The list leaves out further states, from +290 up.", "It isn't a half-metal: the minority spin has a gap of 0.76 eV, but the Fermi level lies 0.24 eV below it."]}}